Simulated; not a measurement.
{"formula": "UFeAl", "space_group": "Amm2", "property": "magnetic ordering temperature, exchange couplings and magnons", "method": {"name": "r²SCAN linear response, with a classical Monte Carlo", "program": "The DFT code and UppASD 6.0.2"}, "notes": ["These values belong to the calculated collinear order, which may well not be the real one, and another order would have others.", "The spins are turned slightly, with all the electrons free to relax, and the energy is mapped on E = −Σ J e·e over pairs of unit vectors, so a positive J favours parallel spins.", "The response is on a k-mesh of 720 points, with 102 empty bands and a smearing of 0.1 eV.", "The Curie–Weiss temperature is much rougher than an ordering temperature, and can have the wrong sign where couplings compete.", "An element's sites are numbered as they come in the structure.", "The remaining notes are on the crystal's structure and ground state.", "r²SCAN puts the magnetic metals Cr, Fe and Co too low in energy beside many of their compounds, so one that has been made can seem unstable, most of all where that element is among its competing phases.", "A partly filled 5f shell has several states in r²SCAN, and a calculation can end in one that is up to 0.1 eV per atom above the lowest, with another gap and another ranking of the magnetic orders. In our tests, r²SCAN's volumes for metals with moments on uranium ran from 4% too small to 7% too large. An order of the 5f electrons can distort a crystal far more here than it really does: in our tests it strained a cubic one by 3.5%.", "DFT can miss strong correlation in the 5f bands of uranium, so the real states at the Fermi level may be quite different.", "r²SCAN can give a metal moments that are too large, or that the real one lacks, and can choose the wrong order."], "caution": "The crystal's structure or ground state is in some doubt; see the notes after the results.", "values": {"curie_temperature_K": null}, "structure": {"cell": {"a": 4.174, "b": 11.732, "c": 6.377}, "sites": [["U", "2a", 0, 0, 0], ["U", "4d", 0, 0.2142, 0.3818], ["Fe", "2a", 0, 0, 0.6681], ["Fe", "4e", 0.5, 0.1688, 0.1092], ["Al", "2b", 0.5, 0, 0.3691], ["Al", "4e", 0.5, 0.1198, 0.7144]], "relaxed_in": "r²SCAN", "starting_structure": "a calculated one from the Open Quantum Materials Database"}, "ground_state": {"method": "r²SCAN", "program": "dft", "energy_above_hull_meV_per_atom": 117, "magnetic_order": "ferrimagnetic", "kind_of_order_is_decided_in_this_method": false}, "notes_on_the_results": {"notes": ["Because of the f moments of U, none of the figures below is given as a value.", "In this calculation it is a metal. Its spins are U2 2.66, U1 1.84, Fe1 0.58 and Fe2 1.83 μB, with what they induce around them. Spin–orbit coupling is left out, and the functional describes the f moments of U badly, so what follows may be far from the truth.", "The chief couplings in meV, each with the first atom's number of such neighbours and how their spins lie: U1–Fe1 −119.7 (1 at 2.12 Å, opposed); U2–Fe2 −62.5 (2 at 2.77 Å, opposed), −56.9 (2 at 2.89 Å, opposed); U1–Fe2 −44.4 (4 at 2.96 Å, opposed); U2–Fe1 −12.8 (1 at 3.11 Å, opposed); U2–U2 +17.0 (2 at 3.30 Å, parallel); Fe2–Fe2 +30.5 (2 at 3.71 Å, parallel), +34.5 (1 at 3.96 Å, parallel). They are chosen by strength, number and nearness, and the strongest left out is U1–U1 −16.5 (2 at 4.17 Å, parallel).", "All of one atom's couplings add up to: U2 +322, U1 +352, Fe1 +101, Fe2 +344 meV. In such a sum each counts as positive where it favours this order. The model fades them out between 7 and 14 Å, and each sum is of the faded ones, though the chief couplings are given whole. In the model, parallel spins lie 252 meV per spin above this order, with the structure held.", "In the model this order is stable against every small turn, so no spiral, canting or other order lies lower.", "In a classical Monte Carlo (UppASD) it orders at 785 K, against 1260 K in mean field. The Curie–Weiss temperature is −625 K. In a ferrimagnet the Curie–Weiss temperature describes only the susceptibility far above the transition, and says little about the transition itself.", "Magnons, by UppASD's linear spin-wave theory without anisotropy: their band is 489 meV wide, and the stiffness D of ħω = Dq² is 1090 meV Å², the geometric mean of three principal values that run from 710 to 1700. That is an exchange stiffness A of 8.2 pJ/m. The higher magnons would be broadened by the electrons' spin flips.", "The remaining notes are on the crystal's structure and ground state.", "The crystal's relaxation moved far from the starting structure.", "The crystal's relaxation began in space group P-62m with 9 atoms in the primitive cell, and didn't keep that symmetry.", "The crystal lies 117 meV per atom above another structure of this formula, one from Alexandria in space group C2/m.", "The ground state's moments on uranium are the spins alone, without the orbital moments that spin–orbit coupling brings. The real moments on uranium, and their order, may be quite different, and in many such metals they vanish.", "The magnetic order is undecided, since the runs disagree on how the lowest states rank.", "Against the structure on which the magnetic orders were first compared, the lowest one's relaxation strains the crystal by up to 3.2% and shifts atoms by up to 0.41 Å."]}, "run_times": {"this_property": ["r²SCAN single point (9 atoms, 120 k-points, spin-polarised, light settings): 67 s on 4 vCPUs (AMD EPYC).", "r²SCAN single point with exchange couplings (9 atoms, 720 k-points, spin-polarised): 62 min on 16 vCPUs (AMD EPYC).", "UppASD, classical Heisenberg Monte Carlo temperature scan with the model's ground state and spin waves (6 spins and 1,336 couplings per cell, supercells of some thousands of spins): 25 s on 16 vCPUs (Intel Xeon).", "Together these used 17 vCPU-hours."]}}